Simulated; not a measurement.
{"formula": "ErTi2Ga4", "space_group": "I4/mmm", "property": "phonon spectrum", "method": {"name": "harmonic phonons by finite displacements in r²SCAN", "program": "Our DFT code for the forces and phonopy 4.13 for the interpolation, with our own scripts for the force constants and sums", "known_error": "In our tests on crystals that r²SCAN makes magnetic metals, the highest optical frequency at Γ, without any longitudinal shift, was typically 4% from the measured one and at worst 19% (12 crystals), but it gave a stable ferromagnet (hcp Co) a large imaginary mode in two programs."}, "notes": ["The force constants are from frozen waves at 4 distinct wavevectors, on a superlattice that is at least 10 Å across.", "The electrons are smeared by 0.15 eV, which weakens any anomaly that comes from the Fermi surface.", "The sums over the modes are given whether or not the crystal survives to each temperature, and leave out anharmonicity, thermal expansion, the electrons' part and the spins' part.", "The sums also lack the part of the 4f electrons that are held in the core.", "The k-points can move a metal's low modes far: in our tests a denser mesh raised one by half in one metal, and made a large imaginary one real in another.", "The spectrum is that of this magnetic state, and weak moments that the real metal lacks could hide an instability.", "An instability that the Fermi surface causes between the calculated wavevectors could be missed, as could a weak one to a uniform strain.", "The Debye temperature is that of a Debye spectrum with the same mean frequency, and can lie far from the usual one, which rests on the sound waves.", "The dispersion's lines are in the reciprocal axes of the conventional cell, and run from Γ up to the wave that doubles the primitive cell. A point with * is interpolated, which is least sure for the lowest branches, and can make a real mode imaginary.", "Wavevectors q are in the reciprocal axes of the conventional cell. After ≡ comes the shortest equivalent one.", "Our tests of these vibrations against measurement had no crystal with a partly filled 4f shell in the core.", "The remaining notes are on the crystal's structure and ground state.", "Er is calculated as trivalent, with its 4f electrons held in the core, so their moment and levels are left out. Its PAW file is pslibrary's, regenerated with an added f projector that was set by agreement with VASP.", "r²SCAN can give a metal moments that are too large, or that the real one lacks, and can choose the wrong order."], "structure": {"cell": {"a": 6.647, "c": 5.529}, "sites": [["Er", "2a", 0, 0, 0], ["Ti", "4d", 0, 0.5, 0.25], ["Ga", "8h", 0.305, 0.305, 0]], "relaxed_in": "r²SCAN", "starting_structure": "a measured one from the Crystallography Open Database"}, "values": {"has_imaginary_modes": false, "highest_frequency_cm-1": 288, "optical_frequencies_at_gamma_cm-1": [89, 89, 90, 109, 118, 118, 130, 154, 174, 187, 187, 196, 198, 244, 244, 259, 259, 284], "frequencies_at_zone_boundary_cm-1": {"q = (0, 0, 1) ≡ (1, 0, 0)": [41, 88, 88, 102, 102, 112, 123, 134, 155, 159, 159, 196, 201, 211, 211, 221, 223, 223, 225, 225, 250], "q = (1/2, 1/2, 0)": [46, 71, 84, 86, 96, 107, 111, 117, 135, 163, 170, 182, 187, 194, 194, 204, 218, 220, 248, 264, 270], "q = (1/2, 0, 1/2)": [68, 71, 73, 82, 100, 102, 106, 130, 142, 148, 166, 177, 185, 187, 209, 225, 228, 238, 246, 267, 273]}, "dispersion_cm-1": {"(ζ, 0, 0)": {"ζ = 0": [0, 0, 0, 89, 89, 90, 109, 118, 118, 130, 154, 174, 187, 187, 197, 198, 244, 244, 259, 259, 284], "ζ = 1/4*": [30, 46, 60, 85, 94, 96, 103, 108, 122, 147, 159, 170, 184, 184, 196, 205, 241, 242, 255, 257, 281], "ζ = 1/2*": [42, 70, 89, 95, 99, 104, 107, 114, 141, 153, 160, 165, 188, 194, 195, 209, 233, 236, 246, 251, 272], "ζ = 3/4*": [41, 79, 93, 98, 102, 107, 126, 128, 150, 152, 161, 190, 195, 203, 204, 209, 226, 227, 233, 241, 258], "ζ = 1": [41, 88, 88, 102, 102, 112, 123, 134, 155, 159, 159, 196, 201, 211, 211, 221, 223, 223, 225, 225, 250]}, "(ζ, ζ, 0)": {"ζ = 0": [0, 0, 0, 89, 89, 90, 109, 118, 118, 130, 154, 174, 187, 187, 197, 198, 244, 244, 259, 259, 284], "ζ = 1/8*": [22, 24, 49, 86, 93, 93, 108, 109, 117, 143, 156, 175, 180, 188, 196, 202, 241, 244, 256, 259, 283], "ζ = 1/4*": [38, 46, 81, 85, 94, 102, 108, 114, 115, 151, 159, 176, 177, 191, 195, 203, 232, 246, 247, 260, 279], "ζ = 3/8*": [44, 63, 84, 85, 95, 109, 110, 112, 139, 150, 162, 180, 191, 194, 194, 197, 222, 232, 248, 261, 273], "ζ = 1/2": [46, 71, 84, 86, 96, 107, 111, 117, 135, 163, 170, 182, 187, 194, 194, 204, 218, 220, 248, 264, 270]}, "(0, 0, ζ)": {"ζ = 0": [0, 0, 0, 89, 89, 90, 109, 118, 118, 130, 154, 174, 187, 187, 197, 198, 244, 244, 259, 259, 284], "ζ = 1/4*": [42, 42, 64, 87, 90, 90, 111, 121, 121, 131, 154, 180, 187, 187, 197, 218, 239, 239, 256, 256, 287], "ζ = 1/2*": [66, 66, 72, 98, 98, 99, 117, 132, 136, 136, 155, 187, 189, 189, 197, 229, 229, 247, 247, 250, 280], "ζ = 3/4*": [52, 79, 79, 104, 104, 110, 122, 133, 153, 153, 155, 191, 199, 200, 200, 221, 221, 237, 237, 248, 256], "ζ = 1": [41, 88, 88, 102, 102, 112, 123, 134, 155, 159, 159, 196, 201, 211, 211, 221, 223, 223, 225, 225, 250]}}, "density_of_states": {"bin_width_cm-1": 20, "percent_of_modes": [0, 0, 4, 8, 11, 11, 7, 8, 7, 12, 7, 11, 9, 5, 1]}, "mean_frequency_cm-1": 161, "mean_frequency_by_element_cm-1": {"Er": 100, "Ti": 217, "Ga": 149}, "debye_temperature_of_the_mean_frequency_K": 310, "widest_gap_cm-1": 0, "zero_point_energy_meV_per_atom": 30.0, "vibrational_free_energy_meV_per_atom": {"50 K": 29, "100 K": 26, "200 K": 6, "298 K": -25, "600 K": -162, "1000 K": -403}, "vibrational_entropy_J_per_K_mol_atoms": {"50 K": 3.6, "100 K": 11.7, "200 K": 25.2, "298 K": 34.4, "600 K": 51.3, "1000 K": 63.9}, "isochoric_heat_capacity_J_per_K_mol_atoms": {"50 K": 7.5, "100 K": 16.1, "200 K": 22.0, "298 K": 23.5, "600 K": 24.6, "1000 K": 24.8}, "isochoric_specific_heat_at_298_K_J_per_g_K": 0.304, "mean_on_site_force_constant_N_per_m": {"Er": 117, "Ti": 139, "Ga": 105}, "rms_displacement_along_one_axis_at_298_K_Å": {"Er": 0.085, "Ti": 0.073, "Ga": 0.091}, "rms_displacement_along_one_axis_at_0_K_Å": {"Er": 0.035, "Ti": 0.043, "Ga": 0.044}, "rms_displacement_by_axis_at_298_K_Å": {"Er": {"c": 0.102, "perpendicular to c": 0.075}, "Ti": {"c": 0.068, "perpendicular to c": 0.076}, "Ga": {"c": 0.115, "perpendicular to c": 0.076}}}, "ground_state": {"method": "r²SCAN", "program": "our DFT code", "energy_above_hull_meV_per_atom": 7, "magnetic_order_without_4f_moments": "antiferromagnetic"}, "notes_on_the_results": {"notes": ["The zone's boundary is listed only where a wave doubles the cell. The softest mode there has 60% of its kinetic energy on Er and 40% on Ga, and moves the atoms mostly along c. Er moves furthest.", "The spectrum has no gap wider than 6 cm⁻¹.", "The forces are those of its calculated antiferromagnetic order at 0 K."]}, "run_times": {"this_property": ["Our DFT code, r²SCAN single point, 20 runs (spin-polarised): from 35 s (14 atoms, 384 k-points) to 11 min (28 atoms, 192 k-points) on 16 vCPUs, summing to 1.7 h.", "phonopy, phonon spectrum and thermal properties from given force constants (7 atoms): 1 s on 4 vCPUs (AMD EPYC).", "phonopy, phonon density of states from given force constants (7 atoms): 1 s on 4 vCPUs (AMD EPYC).", "phonopy, phonon dispersion from given force constants (7 atoms): 1 s on 4 vCPUs (AMD EPYC).", "Together these used 28 vCPU-hours."]}}